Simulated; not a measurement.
{"material": "amorphous SiO₂/largely crystalline HfO₂ with an oxide layer of 75% Y and 25% B", "family": "dipole layers between amorphous silica and largely crystalline hafnia", "design": {"dopant": "Y", "codopant": "B", "share": 25}, "added_cations_1e14_per_cm2": {"B": 1.81, "Y": 5.44}, "method": "Learned potentials made this structure. NEP89 quenched the two films, and PET-MAD relaxed them, and then, with every mass set to 25 u, melted the middle of the stack at 5000 K, held it at 3200 K for 4.5 ps, cooled it to 1400 K in 9 ps and then to 100 K, and relaxed it. r²SCAN at 500 eV (PAW, Γ point, dipole correction) then relaxed it for up to 12 steps, towards 0.12 eV/Å. Atoms tagged 0 stayed where the potentials put them, and those tagged 2 moved as one body. The undoped stacks' and crystalline oxides' values were calculated beforehand in the DFT code, with the same PAW files. A threshold shift is the vacuum step of a blank, which is the same stack with a layer of HfO₂, less this stack's.", "check_against_measurements": "This method missed its check: for six elements, differences between mean shifts were 0.32 V off, where 0.25 was allowed and predicting no change gives 0.44. That supports a large change's direction, and not its size. The other quantities are unchecked. No measured shift was compared for B. Measured with Y alone, in other stacks: −0.14 V for 0.1 nm of its oxide, and −0.22 V for 0.7 nm (Zheng et al., IEEE Transactions on Electron Devices, 2022).", "limits": "There is no silicon channel, gate metal or fixed charge, and the layer was put at the interface by hand. The potentials have no explicit long-range electrostatics. PET-MAD's energies favour large dipoles more than r²SCAN's do, so it probably exaggerates differences between layers. The slab's free faces can set its gap. The melt's height is fixed by an assumed volume for each oxide, which the added thickness mostly repeats.", "note": "This is one small glass. Its step scatters from glass to glass by 0.6 to 1.2 V, depending on the layer, so only the mean of many is a prediction. A state's shares are as the DFT code divides it among the atoms, and another division would give other shares.", "zero_of_the_shifts": "The blank only adds HfO₂ to HfO₂, which should shift nothing, yet its vacuum step lies 0.26 ± 0.05 V from that of the stack with no layer, for an unknown cause. So the zero of these shifts is unsure by about that much, and those from the blank were mostly more negative than the measured ones.", "threshold_shift_of_all_cells_V": {"mean": -0.289, "standard_error": 0.069, "cells": 127, "mean_from_the_stack_with_no_layer": -0.021}, "r2SCAN": {"vacuum_step_hafnia_less_silica_eV": -1.113, "slab_gap_eV": 4.278, "highest_filled_state_shares": {"O": 0.95, "Si": 0.0, "Hf": 0.04, "Y": 0.01, "B": 0.0}, "lowest_empty_state_shares": {"O": 0.4, "Si": 0.0, "Hf": 0.6, "Y": 0.01, "B": 0.0}, "threshold_shift_V": 0.197, "largest_force_left_eV_per_angstrom": 0.101, "dopants": {"B": {"effective_coordination_number": 2.98, "oxygen_bond_angstrom": 1.373, "share_of_its_oxygens_on_Si": 0.0, "share_of_its_oxygens_on_Hf": 1.0}, "Y": {"effective_coordination_number": 5.49, "oxygen_bond_angstrom": 2.278, "share_of_its_oxygens_on_Si": 0.27, "share_of_its_oxygens_on_Hf": 0.83}}, "Si_O_Si_bridges": 43, "oxygens_on_one_Si": 10, "O_O_bonds": 0}, "structure_from_the_learned_potentials": {"cell_angstrom": [10.5, 10.5, 30.0], "elements": "O O O O O O O O O O Si O O Si O Si O Si Si Si O O Si O Si Si O O O O O O O O O Si Si Si Si O O O O Si Si Si Si O O O O O O Si O Si Si Si O Si Si O O O Si O O O O O O O O O Hf O O Hf O O O O Hf Hf O Hf Hf O O O O O O O Hf Hf Hf O O O Hf O O O O Hf O O O O O Hf Hf O O O O Hf O O O Hf Hf O O Hf Hf O O O Hf O Hf O O Hf Hf O Hf O Hf O O O Y O O O O O O B O O O Y Y Y O Y Y B O O", "tags": "11111101011001100110110011000111111010000000110010101101010001010100000021221212222211112112111112211221111222121222221121212211222221111121221111111111111111111111", "positions_angstrom": [[10.231, 5.261, 13.93], [4.574, 9.058, 18.182], [8.335, 9.459, 10.374], [1.184, 2.248, 11.976], [10.089, 3.93, 10.839], [9.076, 7.591, 13.758], [4.453, 9.65, 7.193], [10.494, 10.498, 11.387], [8.537, 1.467, 6.745], [9.325, 6.308, 11.536], [3.108, 7.287, 14.487], [7.376, 3.233, 5.432], [0.946, 4.693, 7.434], [3.37, 5.434, 12.086], [5.958, 0.055, 10.998], [6.876, 3.673, 9.355], [5.668, 2.308, 6.957], [3.162, 10.451, 14.324], [1.152, 3.455, 10.87], [7.638, 4.477, 6.473], [7.598, 4.635, 10.423], [6.97, 2.118, 9.821], [7.037, 1.801, 6.217], [3.736, 7.984, 9.252], [9.425, 0.644, 15.328], [9.794, 10.064, 9.966], [4.227, 7.091, 6.846], [0.634, 2.072, 7.025], [2.06, 8.692, 7.327], [6.716, 8.249, 14.91], [3.004, 6.796, 12.949], [4.319, 6.021, 10.911], [8.959, 9.56, 15.211], [8.673, 7.734, 19.57], [7.711, 5.302, 13.386], [10.15, 5.696, 7.457], [8.018, 8.719, 14.126], [1.544, 3.213, 7.763], [5.978, 0.838, 9.604], [6.539, 0.26, 5.84], [0.088, 8.867, 9.159], [5.784, 6.479, 8.822], [7.687, 3.846, 7.971], [4.573, 2.698, 8.083], [6.98, 9.323, 11.262], [4.961, 7.175, 10.024], [0.469, 8.68, 7.577], [9.09, 5.178, 6.332], [6.067, 8.018, 10.914], [5.279, 3.87, 8.997], [2.686, 0.725, 15.639], [10.352, 9.984, 6.801], [2.096, 4.682, 11.356], [0.724, 0.812, 12.597], [9.738, 0.863, 8.932], [9.084, 6.112, 13.138], [5.798, 6.813, 7.215], [9.137, 5.178, 10.403], [4.536, 1.378, 9.039], [9.944, 0.983, 7.331], [3.575, 8.362, 7.663], [7.484, 9.49, 12.811], [6.461, 5.6, 6.386], [1.965, 10.473, 13.193], [6.073, 9.755, 7.056], [4.133, 4.46, 13.065], [9.519, 5.755, 8.951], [6.605, 8.215, 6.904], [3.15, 3.108, 7.422], [6.627, 10.364, 8.472], [1.504, 2.949, 9.351], [10.481, 7.232, 7.06], [4.576, 1.274, 22.751], [3.101, 10.421, 20.86], [1.074, 7.996, 24.141], [1.071, 9.249, 22.557], [0.253, 9.389, 18.56], [6.322, 5.411, 23.04], [4.953, 2.785, 15.738], [1.076, 6.524, 22.753], [6.322, 4.036, 24.51], [8.07, 9.251, 22.558], [9.823, 5.413, 23.04], [4.575, 2.744, 24.142], [3.697, 4.224, 18.271], [6.816, 6.655, 19.419], [9.709, 1.059, 18.736], [9.86, 6.194, 17.114], [8.073, 6.527, 22.75], [6.418, 5.243, 20.957], [2.697, 5.305, 20.921], [1.076, 3.998, 22.561], [6.294, 0.217, 20.923], [6.352, 8.141, 20.643], [1.178, 9.763, 20.281], [1.125, 3.016, 20.552], [5.966, 1.438, 14.79], [2.825, 1.596, 24.568], [2.823, 4.037, 24.519], [7.972, 5.095, 18.932], [8.18, 3.757, 20.441], [9.819, 1.598, 24.568], [2.825, 6.848, 24.568], [5.929, 2.933, 20.141], [10.168, 3.692, 15.966], [8.778, 4.288, 17.269], [0.822, 4.029, 18.98], [6.323, 9.288, 24.516], [8.074, 1.279, 22.742], [4.574, 6.526, 22.749], [3.227, 2.728, 20.517], [9.821, 0.162, 23.041], [4.708, 1.381, 20.365], [6.322, 6.845, 24.567], [9.823, 6.847, 24.566], [4.579, 9.25, 22.555], [4.57, 3.999, 22.559], [2.823, 0.162, 23.04], [8.532, 2.677, 18.442], [9.661, 2.379, 20.647], [1.072, 1.274, 22.757], [4.461, 4.528, 20.235], [4.575, 7.995, 24.14], [9.771, 10.288, 20.889], [2.824, 9.288, 24.509], [8.073, 2.746, 24.137], [5.402, 8.156, 16.36], [6.632, 2.817, 13.594], [8.073, 4.003, 22.555], [6.328, 1.594, 24.565], [8.072, 7.996, 24.141], [9.822, 4.039, 24.512], [6.326, 0.159, 23.04], [6.843, 7.462, 17.496], [7.478, 4.304, 15.875], [0.768, 5.465, 15.859], [7.906, 9.416, 20.454], [2.082, 6.053, 17.741], [1.073, 2.747, 24.145], [8.164, 10.243, 18.625], [2.824, 5.409, 23.045], [9.818, 9.289, 24.513], [9.753, 5.106, 20.944], [1.159, 1.23, 19.441], [0.889, 6.14, 19.664], [4.395, 6.63, 15.35], [1.673, 7.054, 15.129], [3.535, 8.864, 14.706], [2.417, 4.282, 16.301], [5.508, 10.3, 16.461], [4.516, 0.959, 18.357], [4.87, 10.305, 17.694], [8.034, 1.454, 15.273], [2.011, 7.969, 20.177], [10.176, 1.128, 13.891], [9.143, 8.414, 17.535], [4.156, 8.261, 20.434], [5.705, 4.648, 14.456], [4.562, 0.516, 13.754], [3.215, 2.301, 16.933], [8.723, 3.419, 14.187], [2.786, 4.925, 17.516], [10.153, 0.834, 16.73], [4.801, 6.386, 19.347]]}, "structure_after_r2SCAN": {"cell_angstrom": [10.5, 10.5, 30.0], "elements": "O O O O O O O O O O Si O O Si O Si O Si Si Si O O Si O Si Si O O O O O O O O O Si Si Si Si O O O O Si Si Si Si O O O O O O Si O Si Si Si O Si Si O O O Si O O O O O O O O O Hf O O Hf O O O O Hf Hf O Hf Hf O O O O O O O Hf Hf Hf O O O Hf O O O O Hf O O O O O Hf Hf O O O O Hf O O O Hf Hf O O Hf Hf O O O Hf O Hf O O Hf Hf O Hf O Hf O O O Y O O O O O O B O O O Y Y Y O Y Y B O O", "tags": "11111101011001100110110011000111111010000000110010101101010001010100000021221212222211112112111112211221111222121222221121212211222221111121221111111111111111111111", "positions_angstrom": [[10.006, 5.092, 13.767], [4.116, 8.812, 17.876], [8.267, 9.371, 10.269], [1.099, 2.201, 11.925], [9.994, 3.888, 10.8], [8.852, 7.387, 13.834], [4.453, 9.65, 7.193], [10.308, 10.484, 11.356], [8.537, 1.467, 6.745], [9.201, 6.315, 11.505], [2.868, 7.124, 14.313], [7.376, 3.233, 5.432], [0.946, 4.693, 7.434], [3.257, 5.372, 11.971], [5.95, 0.018, 10.974], [6.876, 3.673, 9.355], [5.668, 2.308, 6.957], [2.995, 10.266, 14.092], [1.057, 3.416, 10.84], [7.638, 4.477, 6.473], [7.549, 4.662, 10.407], [6.974, 2.116, 9.828], [7.037, 1.801, 6.217], [3.736, 7.984, 9.252], [9.33, 0.544, 15.208], [9.717, 10.032, 9.92], [4.227, 7.091, 6.846], [0.634, 2.072, 7.025], [2.06, 8.692, 7.327], [6.675, 8.376, 14.977], [2.806, 6.74, 12.757], [4.25, 5.946, 10.83], [9.02, 9.438, 15.084], [8.13, 7.332, 19.318], [7.481, 5.175, 13.258], [10.15, 5.696, 7.457], [7.96, 8.673, 14.081], [1.544, 3.213, 7.763], [5.978, 0.838, 9.604], [6.539, 0.26, 5.84], [0.088, 8.867, 9.159], [5.784, 6.479, 8.822], [7.687, 3.846, 7.971], [4.573, 2.698, 8.083], [6.943, 9.257, 11.201], [4.922, 7.132, 10.016], [0.469, 8.68, 7.577], [9.09, 5.178, 6.332], [6.0, 7.962, 10.938], [5.279, 3.87, 8.997], [2.372, 0.503, 15.356], [10.352, 9.984, 6.801], [1.96, 4.672, 11.274], [0.631, 0.757, 12.509], [9.738, 0.863, 8.932], [8.853, 5.986, 13.063], [5.798, 6.813, 7.215], [9.092, 5.172, 10.379], [4.536, 1.378, 9.039], [9.944, 0.983, 7.331], [3.575, 8.362, 7.663], [7.477, 9.399, 12.737], [6.461, 5.6, 6.386], [1.874, 10.314, 12.903], [6.073, 9.755, 7.056], [3.978, 4.391, 12.964], [9.519, 5.755, 8.951], [6.605, 8.215, 6.904], [3.15, 3.108, 7.422], [6.627, 10.364, 8.472], [1.504, 2.949, 9.351], [10.481, 7.232, 7.06], [3.947, 0.839, 22.453], [2.508, 10.026, 20.567], [0.445, 7.56, 23.843], [0.442, 8.814, 22.26], [-0.342, 9.082, 18.274], [5.694, 4.975, 22.742], [4.726, 2.601, 15.581], [0.447, 6.088, 22.455], [5.693, 3.601, 24.213], [7.441, 8.816, 22.26], [9.194, 4.977, 22.743], [3.946, 2.308, 23.844], [3.204, 3.865, 18.044], [6.266, 6.231, 19.146], [9.136, 0.69, 18.568], [9.515, 5.921, 17.016], [7.444, 6.091, 22.453], [5.832, 4.832, 20.663], [2.0, 4.855, 20.597], [0.448, 3.563, 22.263], [5.645, -0.21, 20.616], [5.772, 7.723, 20.347], [0.58, 9.396, 20.008], [0.46, 2.773, 20.238], [5.793, 1.266, 14.661], [2.196, 1.161, 24.27], [2.194, 3.602, 24.221], [7.471, 4.697, 18.657], [7.475, 3.303, 20.128], [9.19, 1.162, 24.27], [2.196, 6.412, 24.271], [5.334, 2.541, 19.914], [9.964, 3.481, 15.731], [8.611, 3.853, 17.185], [0.005, 3.672, 18.56], [5.694, 8.852, 24.218], [7.445, 0.844, 22.444], [3.945, 6.091, 22.451], [2.589, 2.366, 20.212], [9.192, -0.274, 22.744], [4.056, 1.019, 20.128], [5.693, 6.41, 24.27], [9.194, 6.412, 24.269], [3.95, 8.815, 22.258], [3.942, 3.563, 22.262], [2.194, -0.274, 22.743], [7.897, 2.264, 18.206], [9.037, 2.011, 20.388], [0.444, 0.839, 22.46], [3.838, 4.164, 19.998], [3.946, 7.56, 23.842], [9.142, 9.895, 20.598], [2.195, 8.853, 24.212], [7.444, 2.31, 23.839], [5.08, 8.045, 16.117], [6.4, 2.657, 13.458], [7.444, 3.568, 22.257], [5.699, 1.159, 24.267], [7.444, 7.56, 23.844], [9.193, 3.604, 24.214], [5.697, -0.277, 22.742], [6.332, 7.09, 17.269], [7.335, 4.016, 15.722], [0.449, 5.282, 15.685], [7.291, 9.017, 20.151], [1.621, 5.705, 17.577], [0.444, 2.312, 23.847], [7.587, 9.845, 18.329], [2.195, 4.974, 22.747], [9.189, 8.853, 24.215], [9.224, 4.67, 20.665], [0.545, 0.894, 19.32], [0.171, 5.862, 19.328], [4.185, 6.477, 15.123], [1.457, 6.855, 14.982], [3.333, 8.692, 14.541], [2.178, 4.151, 15.966], [5.13, 10.19, 16.299], [3.897, 0.693, 18.113], [4.389, 10.1, 17.455], [7.868, 1.208, 15.015], [1.419, 7.603, 19.87], [10.143, 1.057, 13.826], [8.567, 8.03, 17.257], [3.59, 7.92, 20.084], [5.519, 4.464, 14.4], [4.426, 0.319, 13.603], [2.881, 2.113, 16.576], [8.504, 3.256, 13.999], [2.397, 4.655, 17.268], [9.884, 0.842, 16.664], [4.225, 6.005, 19.097]]}, "run_times": ["melt and quench of 2 cells with the learned potential PET-MAD, 64 runs (164 atoms): 1,966 to 5,581 s each on 4 vCPUs (AMD EPYC, Intel Xeon).", "r²SCAN relaxation, 127 runs (164 atoms): 121 to 955 s each on 16 vCPUs (AMD EPYC, Intel Xeon).", "HSE06 single point, 4 runs (164 atoms): 541 to 671 s each on 16 vCPUs (AMD EPYC)."]}